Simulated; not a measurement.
{"formula": "Mg2Zn", "space_group": "Pnma", "property": "electric field gradients and quadrupole couplings", "method": {"name": "r²SCAN", "program": "dft", "known_error": "In our tests on 74 crystals, 83 quadrupole couplings of various elements lay typically 10% from the measured ones, and within 25% four times in five, though small ones can be far off."}, "notes": ["The gradients are for atoms at rest. Vzz is the tensor's principal value of largest size. A coupling is the size of eQVzz/h, for the isotope's tabulated quadrupole moment Q (Stone, IAEA, INDC(NDS)-0833, 2021). A site's number counts its element's sites in the structure's order."], "caution": "Some of these results are doubtful; see the notes after them.", "values": {"sites": {"Mg1": {"Vzz_1e21_V_per_m2": 0.7, "asymmetry": 0.15, "isotope": "25Mg", "quadrupole_coupling_size_MHz": 3.36, "highest_NQR_line_MHz": 1.0}, "Mg2": {"Vzz_1e21_V_per_m2": 0.56, "asymmetry": 0.33, "isotope": "25Mg", "quadrupole_coupling_size_MHz": 2.67, "highest_NQR_line_MHz": 0.785}, "Zn": {"Vzz_1e21_V_per_m2": 2.74, "asymmetry": 0.57, "Vzz_axis": "at 74° to its shortest bond (to Mg)", "isotope": "67Zn", "quadrupole_coupling_size_MHz": 8.08, "highest_NQR_line_MHz": 2.3}}}, "structure": {"cell": {"a": 5.917, "b": 4.526, "c": 8.555}, "sites": [["Mg", "4c", 0.0456, 0.25, 0.209], ["Mg", "4c", 0.1777, 0.25, 0.5575], ["Zn", "4c", 0.2097, 0.25, 0.8805]], "relaxed_in": "r²SCAN", "starting_structure": "a calculated one from the Alexandria database"}, "ground_state": {"method": "r²SCAN", "program": "dft", "energy_above_hull_meV_per_atom": 25, "magnetic_order": "none"}, "notes_on_the_results": {"notes": ["At Zn, a coarser mesh of k-points changes the gradient by 10%.", "At Mg1 and Mg2, a coarser mesh of k-points may change the gradient by up to a quarter, or by 0.04 × 10²¹ V/m² where it is small.", "The remaining notes are on the crystal's structure and ground state.", "Another structure of this formula, one from Alexandria in space group Ibam, lies 19 meV per atom below the crystal."]}, "run_times": {"this_property": ["r²SCAN single point with electric field gradients (12 atoms, 800 k-points): 21 s on 16 vCPUs (Intel Xeon).", "r²SCAN single point with electric field gradients (12 atoms, 378 k-points): 25 s on 4 vCPUs (Intel Xeon).", "Together these used 7.3 vCPU-minutes."]}}